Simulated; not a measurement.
{"fragment": "SiH3SiH2", "formula": "Si2H5", "face": "Rh(211)", "about": "Part of a network of reactions for the thermal atomic layer deposition of Rh on itself. The slab was cut from the crystal at rev-vdW-DF2's lattice (a = 3.811 Å), and is 8.4 Å thick, with its lowest 50% of atoms held. It has (111) terraces three atoms wide, between (100) steps. In rev-vdW-DF2's tests of this slab with Cl, CO and an adatom, a finer k-mesh than the energies' moved an energy of adsorption by up to 0.02 eV (1.3%), a wider cell (where the site was the same) by 0.006 eV (0.4%), and more held layers by 0.03 eV (1.7%), where the percentages are of those energies' mean size. The clean slab has no moment in rev-vdW-DF2, but r²SCAN+rVV10 has a magnetic state that is 2 meV an atom lower, which isn't used.", "method": "Plane-wave PAW DFT. rev-vdW-DF2 made the structures and vibrations, from starts that learned potentials proposed, and r²SCAN+rVV10, optB88-vdW and RPBE are single points on those structures. optB88-vdW is close kin to rev-vdW-DF2, so their agreement shows little, and RPBE has no dispersion, so it binds large fragments too weakly. A star marks what is adsorbed. Each fragment is alone in its cell on a clean face, where a film that grows is crowded and rough. Energies are electronic, with no zero-point energy unless they say so. The slab is Rh72, with its lowest 36 atoms held, in a cell of 1.07 nm² by 25 Å, with a dipole correction. Its k-mesh is 2×2 shifted for structures and 3×3 for energies, which are extrapolated from a Gaussian smearing of 0.2 eV. Each energy had a search for lower electronic states. rev-vdW-DF2's also tested for a magnet, and the other methods have spin only where it found one. Free molecules and solids were relaxed in rev-vdW-DF2 too, in cells and meshes of their own, and each method has one cutoff for them and the slab. Atoms count as bonded within 1.22 times the sum of their covalent radii plus 0.1 Å, and hollows of different stacking aren't told apart. Wavenumbers are with the slab held still, so by the reduced mass the stretch of a bond to one of its atoms is too low, by up to about half where that atom is much the lighter.", "search": "The learned potential PET-MAD relaxed 40 starts, which were made by docking it at random sites. Another learned potential relaxed 96 more starts. DFT relaxed 4 of the proposed structures.", "known_errors": ["Against 9 binding energies of H, O and small molecules on Ru, Rh and Ir, derived from measurements, the mean absolute error was 0.33 eV (29% of the mean size) in rev-vdW-DF2, 0.49 (43%) in r²SCAN+rVV10, 0.33 (29%) in optB88-vdW and 0.29 (25%) in RPBE. In rev-vdW-DF2, all of them were too strong. RPBE's error is mostly that of NH₃ and two alkanes, which it binds too weakly or not at all. In rev-vdW-DF2, 7 differences between them of over 0.2 eV (0.61 on average) were 25% off, and 100% had the right sign. So rev-vdW-DF2 missed our pass mark (0.2 eV and 25%, with differences under 50% off and 85% right in sign). Trends between faces are barely tested. No measured case had a halogen, a precursor or a large ligand, or was on Mo or a compound.", "A random 75 early fragments were searched again, about three times as hard and from another seed. In rev-vdW-DF2 that found a state over 0.1 eV lower (3% of a mean formation energy) in 6 of them, by at most 0.8 eV. The larger ones among them had had about 50 to 65 starts on PET-MAD, where later ones have 112."], "first_starts_that_became_something_else_on_PET-MAD": {"2 SiH* + 3 H*": 9, "SiH3Si* + 2 H*": 9, "SiH* + 4 H* + Si*": 7, "SiH2* + SiH* + 2 H*": 6, "others": 9}, "formation_energy_eV": {"reaction": "2 SiH4(g) → SiH3SiH2* + 1.5 H2(g)", "rev-vdW-DF2": -2.64, "r²SCAN+rVV10": -2.99, "optB88-vdW": -2.47, "RPBE": -1.89, "range": "1.10 eV, 44% of their mean size (0.52 eV without RPBE)", "signs": "agree"}, "in_rev-vdW-DF2": {"bonded": "Si to 3 Rh; H to 1 Rh (×2)", "bonds_to_the_slab_Å": {"Si1–Rh(s)": [2.31, 2.31, 2.34], "H2–Rh(s)": [1.65], "H3–Rh(s)": [1.65]}, "own_bonds_Å": {"Si1–H2": 1.89, "Si1–H3": 1.89, "Si1–Si4": 2.34, "Si4–H5": 1.49, "Si4–H6": 1.49, "Si4–H7": 1.49}, "bader_charge_e": 0.67, "bader_charges_e": {"Si1": 0.92, "H2": -0.23, "H3": -0.23, "Si4": 2.11, "H5": -0.63, "H6": -0.64, "H7": -0.63}, "work_function_eV": {"clean": 5.15, "with_it": 4.89}, "d_band_centre_of_the_bonded_atoms_when_clean_eV": -1.69, "largest_move_of_a_slab_atom_Å": 0.15, "wavenumbers_cm-1": "52 56 105 179 225 230 299 337 409 459 479 508 553 828 908 909 1706 1713 2148 2165 2172", "structure_Å": "Si1 0.00 0.00 1.41; H2 1.86 -0.03 1.75; H3 -0.40 1.82 1.75; Si4 -0.76 -0.94 3.42; H5 -2.25 -0.83 3.43; H6 -0.20 -0.22 4.60; H7 -0.35 -2.37 3.43; Rh(s) -0.67 -0.82 -0.68; Rh(s) 1.90 0.04 0.09; Rh(s) -0.35 1.87 0.09"}, "doubts": ["Some of these results are doubtful; see the notes after them."], "notes_on_the_results": {"doubts": ["In DFT 3 of its 4 starts didn't stay whole, and the lowest of those became SiHSiH* + 3 H*, so this minimum may be a high and short-lived one, whose energy is no guide to how strongly the face binds it."]}, "run_times": ["a search for a fragment's poses with the learned potential PET-MAD (79 atoms): 228 s on 16 vCPUs (AMD EPYC).", "relaxations with a learned potential, and not DFT (79 atoms): 19 s on one shared H100.", "rev-vdW-DF2 relaxation of a slab, 5 runs (72 to 79 atoms): 34 to 378 s each on 16 vCPUs (AMD EPYC).", "rev-vdW-DF2 single point on a slab, with a search for lower electronic states, 3 runs (72 to 79 atoms): 25 to 363 s each on 16 vCPUs (AMD EPYC).", "r²SCAN+rVV10 single point on a slab, with a search for lower electronic states, 2 runs (72 to 79 atoms): 122 to 187 s each on 16 vCPUs (AMD EPYC).", "optB88-vdW single point on a slab, with a search for lower electronic states, 2 runs (72 to 79 atoms): 38 to 82 s each on 16 vCPUs (AMD EPYC, Intel Xeon).", "RPBE single point on a slab, with a search for lower electronic states, 2 runs (72 to 79 atoms): 29 to 65 s each on 16 vCPUs (AMD EPYC, Intel Xeon).", "rev-vdW-DF2 force constants of an adsorbate by finite differences in the DFT code, 2 runs (79 atoms): 342 to 735 s each on 16 vCPUs (AMD EPYC, Intel Xeon)."]}